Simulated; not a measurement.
{"formula": "CH2HgN5", "space_group": "P2_1/c", "property": "refractive index and optical absorption", "method": {"name": "r²SCAN+rVV10 by independent particles, moved to HSE06's gap, without excitons, local fields, phonons or spin–orbit coupling", "program": "dft", "known_error": "In our tests on 54 crystals with direct gaps over 1.2 eV, it missed the refractive index measured below the gap by 3% on average, while Abbe numbers were about a quarter too high, and absorption near the edge was often only half the measured."}, "notes": ["Local fields would lower the index and the absorption most for light polarised perpendicular to its layers. In our tests on four layered semiconductors, that index less the one within the layers was 0.2 to 0.6 too high, so a large birefringence may be half the real one, and a small one many times too small or of the wrong sign. If p, d or f levels of Hg form a band edge, spin–orbit coupling mixes them, which can shrink the spread between polarisations.", "The remaining notes are on the crystal's structure and ground state.", "The gap in r²SCAN+rVV10 is typically 20 to 30% too narrow, by our tests."], "structure": {"cell": {"a": 5.073, "b": 13.016, "c": 6.613, "beta": 104.12}, "sites": [["Hg", "4e", 0.0498, 0.0948, 0.031], ["C", "4e", 0.4349, 0.7218, 0.2381], ["N", "4e", 0.2422, 0.1726, 0.6271], ["N", "4e", 0.3063, 0.2265, 0.1504], ["N", "4e", 0.2864, 0.6347, 0.1874], ["N", "4e", 0.3406, 0.6828, 0.6942], ["N", "4e", 0.4519, 0.1193, 0.7199], ["H", "4e", 0.1215, 0.6406, 0.0631], ["H", "4e", 0.3904, 0.5675, 0.1956]], "relaxed_in": "r²SCAN+rVV10", "starting_structure": "a measured one from the Crystallography Open Database"}, "values": {"refractive_index_at_long_wavelengths": 1.91, "electronic_permittivity": 3.65, "refractive_index_at_589_nm": 1.96, "refractive_index_at_589_nm_by_polarisation": {"at 16° from c": 1.7, "at 30° from a": 2.03, "along b": 2.13}, "birefringence_at_long_wavelengths": 0.396, "birefringence_at_589_nm": 0.433, "abbe_number": 25, "onset_of_direct_absorption_at_1_per_μm_eV": 4.63, "onset_above_band_gap_eV": 0.17, "onset_of_direct_absorption_at_10_per_μm_eV": 4.81, "direct_absorption_at_589_nm_per_μm": 0, "efficiency_of_an_ideal_solar_cell_0.5_μm_thick_by_direct_absorption_percent": 0.0}, "ground_state": {"method": "r²SCAN+rVV10", "program": "dft", "energy_above_hull_meV_per_atom": 256, "magnetic_order": "none"}, "notes_on_the_results": {"notes": ["Every transition is moved up by 0.86 eV, which makes the least direct gap 4.63 eV, as in HSE06. The band gap in HSE06 is 4.46 eV, and without phonons nothing is absorbed between the two.", "The transition across r²SCAN+rVV10's least direct gap, at Γ, is allowed: its Kane energy 2|p|²/m is 2.23 eV, as a mean over polarisations.", "Some polarisation reaches 1 per μm at 4.63 eV, and at 4.88 eV all of them do, a spread of 0.25 eV. The first polarisation lies along b and the last at 44° from c, 90° apart.", "Up to 12 eV, the mean ε₂, smoothed, has 5 peaks, of which the lowest in energy and the most prominent are 4.5 at 5.1 eV, 4.8 at 5.8 eV, 4.8 at 6.7 eV and 5.1 at 7.5 eV.", "The onsets share the error of HSE06's gap. In our tests on crystals other than halides to which it gave 4 to 6 eV, HSE06 missed 14 measured band gaps by 0.4 eV on average, nearly always too narrow, and 28 edges of absorption by as much, either way."]}, "run_times": {"this_property": ["HSE06 single point with band energies (36 atoms, 12 k-points, bands at 10 k-points): 38 s on 16 vCPUs (AMD EPYC).", "r²SCAN+rVV10 single point with independent-particle optics, 2 runs (36 atoms, 48 k-points): 30 s (1 k-point for the optics, 58 empty bands) and 5.5 min (97 empty bands) on 16 vCPUs (AMD EPYC).", "Together these used 1.8 vCPU-hours."]}}